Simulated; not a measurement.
{"formula": "MnScInS4", "space_group": "Imma", "property": "band gap", "method": {"name": "HSE06, without phonons or spin–orbit coupling", "program": "dft", "known_error": "In our tests on eight chalcogenides of divalent manganese, HSE06 missed the measured gap by 0.3 eV on average, and was about 1 eV too narrow in the one oxide."}, "notes": ["Whether the gap is direct is judged in the zone of the magnetic cell, which is twice as large as the crystal's primitive cell and folds its bands.", "HSE06 can hold up moments and open a false gap in a compound that is really a metal, as many with one d electron or a mixed valence are.", "HSE06 with spin–orbit coupling isn't set up here for magnets.", "Spin–orbit coupling, which is left out, may change this gap.", "The remaining notes are on the crystal's structure and ground state.", "r²SCAN can give a metal moments that are too large, or that the real one lacks, and can choose the wrong order."], "caution": "The crystal's structure or ground state is in some doubt; see the notes after the results.", "values": {"band_gap_eV": 0.87, "gap_type": "direct", "least_direct_gap_eV": 0.87, "band_gap_with_spin_orbit_eV": null}, "structure": {"cell": {"a": 7.502, "b": 7.579, "c": 10.731}, "sites": [["Mn", "4c", 0.25, 0.25, 0.25], ["Sc", "4a", 0, 0, 0], ["In", "4e", 0, 0.25, 0.6342], ["S", "8h", 0, 0.0216, 0.2397], ["S", "8i", 0.2352, 0.25, 0.0067]], "relaxed_in": "r²SCAN", "starting_structure": "a calculated one from the Alexandria database"}, "ground_state": {"method": "r²SCAN", "program": "dft", "energy_above_hull_meV_per_atom": 27, "band_gap_eV": 0.0, "magnetic_order": "antiferromagnetic"}, "notes_on_the_results": {"notes": ["The structure was relaxed as a metal's, since r²SCAN leaves it no gap.", "The remaining notes are on the crystal's structure and ground state.", "The ground state's bands, in r²SCAN, touch or overlap only slightly, and that functional can close a real gap."]}, "run_times": {"this_property": ["HSE06 single point with band energies, 2 runs (28 atoms, 24 k-points, spin-polarised): 69 s (bands at 4 k-points) and 79 s (bands at 5 k-points) on 32 vCPUs (AMD EPYC).", "PBEsol+U single point, 2 runs (28 atoms, 4 k-points, spin-polarised): 14 to 17 s each on 4 vCPUs (AMD EPYC).", "PBEsol+U search for the lowest filling of the orbitals (28 atoms, 4 k-points, spin-polarised, light settings): 26 s on 4 vCPUs (AMD EPYC).", "HSE06 single point with band energies (28 atoms, 24 k-points, bands at 5 k-points, spin-polarised): 7.3 min on 32 vCPUs (AMD EPYC).", "Together these used 5.3 vCPU-hours."]}}